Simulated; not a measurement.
{"formula": "Sc4Ge2Sb", "space_group": "I-42d", "property": "Bader charges", "method": {"name": "r²SCAN, with Bader's analysis of the density", "program": "our DFT code", "known_error": "In our tests on over 100 crystals, our DFT code's and VASP's mean charges of an element differed by 0.01 e in the median, and by about 0.3 e at most, in perchlorates, where our DFT code's match a calculation with all the electrons."}, "notes": ["A Bader charge is not an oxidation state: in a salt it's usually smaller, and in an alloy it also counts how the atoms share the space.", "Our own script averages the atoms' charges, and gives any maximum of the density on a bond between two like atoms of a non-metal or metalloid to those atoms.", "Electrons between the atoms, as in an electride, count as an atom's unless the density has a maximum there.", "The values leave out spin–orbit coupling."], "caution": "The crystal's structure or ground state is in some doubt; see the notes after the results.", "values": {"mean_charges_e": {"Sc": 1.47, "Ge": -2.05, "Sb": -1.8}, "mean_basin_volumes_Å3": {"Sc": 12.3, "Ge": 31.6, "Sb": 36.1}}, "structure": {"cell": {"a": 8.465, "c": 8.305}, "sites": [["Sc", "16e", 0.0722, 0.1717, 0.3154], ["Ge", "8d", 0.3681, 0.25, 0.125], ["Sb", "4a", 0, 0, 0]], "relaxed_in": "r²SCAN", "starting_structure": "a calculated one from the Alexandria database"}, "ground_state": {"method": "r²SCAN", "program": "our DFT code", "energy_above_hull_meV_per_atom": 49, "magnetic_order": "ferromagnetic"}, "notes_on_the_results": {"notes": ["The remaining notes are on the crystal's structure and ground state.", "DFT often gives a metal weak moments that the real one lacks, so this one's may not be real."]}, "run_times": {"this_property": ["Our DFT code, r²SCAN single point with Bader charges (14 atoms, 7×7×7 k-mesh, spin-polarised): 98 s on 16 vCPUs (Intel Xeon)."]}}